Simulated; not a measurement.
{"formula": "Sc2Rh6P", "space_group": "Fm-3m", "property": "electric field gradients and quadrupole couplings", "method": {"name": "r²SCAN", "program": "dft", "known_error": "In our tests on 74 crystals, 83 quadrupole couplings of various elements lay typically 10% from the measured ones, and within 25% four times in five, though small ones can be far off."}, "notes": ["The gradients are for atoms at rest. Vzz is the tensor's principal value of largest size."], "structure": {"cell": {"a": 8.179}, "sites": [["Sc", "8c", 0.25, 0.25, 0.25], ["Rh", "24e", 0.267, 0, 0], ["P", "4a", 0, 0, 0]], "relaxed_in": "r²SCAN", "starting_structure": "a calculated one from the Alexandria database"}, "values": {"sites": {"Sc": {"Vzz_1e21_V_per_m2": 0.0}, "Rh": {"Vzz_1e21_V_per_m2": -1.38, "asymmetry": 0.0, "Vzz_axis": "along ⟨100⟩ (towards a neighbouring P)"}, "P": {"Vzz_1e21_V_per_m2": 0.0}}}, "ground_state": {"method": "r²SCAN", "program": "dft", "energy_above_hull_meV_per_atom": 0, "magnetic_order": "none"}, "notes_on_the_results": {"notes": ["Among the atoms of Rh, Vzz lies along 3 different directions.", "By Löwdin's projections, Rh's d orbitals hold 8.37 electrons, and dxy + dx²−y² − (dxz + dyz)/2 − dz² is +0.22, with z along the axis of Vzz. These counts move charge from anions to cations, so they compare only between sites with like neighbours, and to about 0.03 electron. A positive imbalance makes Vzz more positive, but uneven p orbitals, which aren't counted, often outweigh it."]}, "run_times": {"this_property": ["r²SCAN single point with electric field gradients, 2 runs (9 atoms): 10 s (11×11×11 k-mesh) and 16 s (14×14×14 k-mesh) on 4 vCPUs (AMD EPYC).", "r²SCAN single point (9 atoms, 9×9×9 k-mesh): 11 s on 4 vCPUs (AMD EPYC).", "Together these used 2.5 vCPU-minutes."]}}